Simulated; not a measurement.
{"formula": "Zr4Ti", "space_group": "Ibam", "property": "Bader charges", "method": {"name": "r²SCAN, with Bader's analysis of the density", "program": "our DFT code", "known_error": "In our tests on over 100 crystals, our DFT code's and VASP's mean charges of an element differed by 0.01 e in the median, and by about 0.3 e at most, in perchlorates, where our DFT code's match a calculation with all the electrons."}, "notes": ["Sites are numbered by element in the order of the structure's list, and are given only where an element's atoms differ by 0.05 e or more.", "A Bader charge is not an oxidation state: in a salt it's usually smaller, and in an alloy it also counts how the atoms share the space.", "Our own script averages the atoms' charges, and gives any maximum of the density on a bond between two like atoms of a non-metal or metalloid to those atoms.", "Electrons between the atoms, as in an electride, count as an atom's unless the density has a maximum there."], "structure": {"cell": {"a": 5.671, "b": 13.746, "c": 5.682}, "sites": [["Zr", "8j", 0.118, 0.4049, 0], ["Zr", "8j", 0.1306, 0.1848, 0], ["Ti", "4a", 0, 0, 0.25]], "relaxed_in": "r²SCAN", "starting_structure": "a calculated one from the Alexandria database"}, "values": {"mean_charges_e": {"Zr": 0.04, "Ti": -0.18}, "charges_of_unlike_sites_e": {"Zr1": -0.27, "Zr2": 0.36}, "mean_basin_volumes_Å3": {"Zr": 23.1, "Ti": 18.3}}, "ground_state": {"method": "r²SCAN", "program": "our DFT code", "energy_above_hull_meV_per_atom": 78, "magnetic_order": "none"}, "run_times": {"this_property": ["Our DFT code, r²SCAN single point with Bader charges (10 atoms, 432 k-points): 64 s on 4 vCPUs (AMD EPYC)."]}}